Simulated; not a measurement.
{"step": "Hf(N(CH3)2)2(NH2)* → Hf(HN(CH3)2)(N(CH3)2)(NH)*", "face": "HfN(100)", "about": "Part of a network of reactions for the thermal atomic layer deposition of HfN on itself. The slab was cut from the crystal at rev-vdW-DF2's lattice (a = 4.529 Å), and is 6.9 Å thick, with its lowest 50% of atoms held and Hf and N outermost. In rev-vdW-DF2 it had the lowest surface energy of 6 endings with the film's own formula, of 6 low-index faces that aren't polar, each in its smallest cell. In rev-vdW-DF2's tests of this slab with Cl, CO and an adatom, a finer k-mesh than the energies' moved an energy of adsorption by up to 0.02 eV (1.1%), a wider cell (where the site was the same) by 0.01 eV (0.6%), and more held layers by 0.07 eV (3.0%), where the percentages are of those energies' mean size. Its low work function can bring the program's warning of density in the vacuum, but 7.5 Å more vacuum moved the energies of NH₃, NH₂ and Br by at most 0.001 eV (0.1% of their binding). Vibrations are taken on a rigid slab, so by the reduced mass the stretch of a bond to one of its N, other than H's, can be a quarter or more too low.", "method": "Plane-wave PAW DFT in our DFT code. rev-vdW-DF2 made the structures and vibrations, from starts that learned potentials proposed, and r²SCAN+rVV10, optB88-vdW and RPBE are single points on those structures. optB88-vdW is close kin to rev-vdW-DF2, so their agreement shows little, and RPBE has no dispersion, so it binds large fragments too weakly. A star marks what is adsorbed. Each fragment is alone in its cell on a clean face, where a film that grows is crowded and rough. Energies are electronic, with no zero-point energy unless they say so. The slab is Hf40N40, with its lowest 40 atoms held, in a cell of 1.03 nm² by 27.5 Å, with a dipole correction. Its k-mesh is 2×2 shifted for structures and 3×3 for energies, which are extrapolated from a Gaussian smearing of 0.2 eV. Each energy had a search for lower electronic states. rev-vdW-DF2's also tested for a magnet, and the other methods have spin only where it found one. Wavenumbers are with the slab held still, so by the reduced mass the stretch of a bond to one of its atoms is too low, by up to about half where that atom is much the lighter. Reactants and products are each at their lowest found, and apart, from runs that aren't among those timed here. Atoms count as bonded within 1.22 times the sum of their covalent radii plus 0.1 Å, and hollows of different stacking aren't told apart.", "search": "The learned potential PET-MAD began 18 scans and 40 guesses with the bonds half made, and refined the lowest, which it also tried at 24 other places. Another learned potential climbed from 32 copies of the lowest tops. DFT tried 2 of the lowest paths, and a lower one may exist. Moves between sites and conformers are taken to be faster than the step. One calculator jumped between all these structures, which is the likely cause of any warning on its trajectory's energy.", "known_errors": ["Against 15 barriers of small molecules on Ru, Rh, Ir and NiAl, derived from measurements (three are those of functionals that match molecular beams, one of them RPBE), the mean absolute error was 0.41 eV (46% of the mean size) in rev-vdW-DF2, 0.50 (55%) in r²SCAN+rVV10, 0.35 (39%) in optB88-vdW and 0.16 (18%) in RPBE. On average rev-vdW-DF2 put the 7 from the gas 0.56 eV (77%) too low, the 5 splittings on the surface 0.29 eV (31%) too low and the 3 recombinations 0.28 eV (22%) too high. In rev-vdW-DF2, 29 differences between them of over 0.2 eV (0.87 on average) were 58% off, and 86% had the right sign. So rev-vdW-DF2 missed our pass mark (0.2 eV and 25%, with differences under 50% off and 85% right in sign). RPBE met it. Trends between faces are barely tested. No measured case had a halogen, a precursor or a large ligand, or was on Mo or a silicide.", "In all 26 whole reactions that were checked against tabulated enthalpies (of metal halides, carbonyls and RuO₄), all four methods put the way from the gaseous precursor to the film too far uphill, by a mean 1.6 to 1.9 eV a molecule (47% to 57% of the mean size). Their spread doesn't show this error, and how it's shared among the steps is unknown.", "A random 162 steps were searched again on PET-MAD alone, about three times as hard and from another seed. In rev-vdW-DF2 its top was over 0.1 eV lower (about 14% of a typical barrier) in 24, and that much higher in 11. Only 10 of the lower ones were converged saddles that lead to the products, and those were at most 0.5 eV lower.", "As a test of the program alone, VASP made r²SCAN+rVV10 single points on the same structures for 1099 steps of smaller fragments without spin. Its barriers differed from our DFT code's by a mean 0.004 eV (0.6% of their mean size), and by at most 0.03."], "outcome": "The top is a saddle that was converged on DFT's forces, with a negative curvature along its mode. DFT relaxations from its two sides gave the structures before and after it. Those could stop at 0.05 eV/Å, so either may be a shelf and no true minimum.", "top_above_the_reactants_eV": {"rev-vdW-DF2": 1.14, "r²SCAN+rVV10": 1.25, "optB88-vdW": 1.17, "RPBE": 0.62, "range": "0.63 eV, 60% of their mean size (0.11 eV without RPBE)"}, "reaction_energy_eV": {"rev-vdW-DF2": 0.47, "r²SCAN+rVV10": 0.53, "optB88-vdW": 0.45, "RPBE": -0.06, "range": "0.59 eV, 156% of their mean size (0.08 eV without RPBE)", "signs": "differ, but only by RPBE's"}, "rates": {"about": "By transition-state theory, at kT/h over the highest in free energy of the top and the two sides, with no tunnelling, diffusion or count of equivalent paths. Where two fragments meet, a constant is per site, and is to be multiplied by both coverages. The adsorbate's atoms vibrate harmonically on a rigid slab, with imaginary modes and those under 50 cm⁻¹ raised to that, which understates the entropy of what is loosely bound.", "°C": [200, 300, 400], "forward": {"rev-vdW-DF2_zero_point_change_to_the_top_eV": -0.16, "rev-vdW-DF2_prefactor_over_the_top_at_300_°C_per_s": "1.6e+14", "log10_rate_constant_per_s": {"rev-vdW-DF2": [3.6, 5.5, 6.9], "r²SCAN+rVV10": [2.4, 4.6, 6.1], "optB88-vdW": [3.3, 5.3, 6.7], "RPBE": [9.2, 10.1, 10.8], "range": [6.8, 5.5, 4.7], "range_without_RPBE": [1.2, 0.9, 0.8]}}, "backward": {"rev-vdW-DF2_zero_point_change_to_the_top_eV": -0.17, "rev-vdW-DF2_prefactor_over_the_top_at_300_°C_per_s": "7.4e+12", "log10_rate_constant_per_s": {"rev-vdW-DF2": [7.4, 8.4, 9.1], "r²SCAN+rVV10": [7.0, 8.0, 8.8], "optB88-vdW": [6.9, 8.0, 8.8], "RPBE": [7.4, 8.4, 9.1], "range": [0.5, 0.4, 0.3], "range_without_RPBE": [0.5, 0.4, 0.3]}}}, "in_rev-vdW-DF2": {"apart": {"Hf(N(CH3)2)2(NH2)*": "Hf to 4 Hf and 1 N; N to 1 Hf (×3)", "Hf(HN(CH3)2)(N(CH3)2)(NH)*": "Hf to 4 Hf and 1 N; N to 1 Hf (×2)"}, "along_the_path": {"before": {"eV_against_the_top_on_the_structures_mesh": -0.99, "parting_N20–H22_Å": 1.03, "forming_N6–H22_Å": 3.0, "bonded": "Hf to 4 Hf and 1 N; N to 1 Hf (×2)"}, "top": {"eV_against_the_top_on_the_structures_mesh": 0.0, "parting_N20–H22_Å": 1.33, "forming_N6–H22_Å": 1.36, "bonded": "Hf to 4 Hf and 1 N; N to 1 Hf (×2)"}, "after": {"eV_against_the_top_on_the_structures_mesh": -0.64, "parting_N20–H22_Å": 2.37, "forming_N6–H22_Å": 1.03, "bonded": "Hf to 4 Hf and 1 N; N to 1 Hf (×2)"}}, "at_the_top": {"bonds_to_the_slab_Å": {"Hf1–N(s)": [2.13], "Hf1–Hf(s)": [3.06, 3.13, 3.13, 3.34], "N15–Hf(s)": [2.36], "N20–Hf(s)": [2.16]}, "own_bonds_Å": {"Hf1–N6": 2.25, "C2–N6": 1.45, "N6–C7": 1.46, "Hf1–N15": 2.22, "C11–N15": 1.47, "N15–C16": 1.46, "Hf1–N20": 2.14, "Hf1–H22": 2.12, "N20–H22": 1.33}, "bader_charge_e": -0.53, "bader_charges_e": {"Hf1": 1.48, "C2": 0.35, "N6": -1.16, "C7": 0.33, "C11": 0.29, "N15": -1.22, "C16": 0.32, "N20": -1.45}, "work_function_eV": {"clean": 2.87, "with_it": 2.88}, "d_band_centre_of_the_bonded_atoms_when_clean_eV": 1.44, "largest_move_of_a_slab_atom_Å": 0.23, "wavenumbers_cm-1": "1379i 42 59 66 78 90 92 111 118 146 167 168 212 217 232 245 250 261 284 294 374 439 458 477 507 578 692 885 915 1030 1040 1061 1066 1109 1112 1123 1143 1199 1222 1366 1384 1390 1402 1409 1417 1420 1425 1433 1434 1447 1449 1462 1641 2773 2780 2846 2853 2881 2884 2888 2893 2922 2931 2972 2993 3380", "structure_Å": "Hf1 0.00 0.00 2.12; C2 -0.29 -2.39 4.46; H3 -1.28 -2.28 4.95; H4 -0.43 -3.03 3.57; H5 0.37 -2.92 5.17; N6 0.26 -1.11 4.05; C7 0.53 -0.23 5.17; H8 1.26 -0.67 5.89; H9 -0.39 0.01 5.74; H10 0.96 0.72 4.81; C11 -2.86 0.34 2.95; H12 -2.70 -0.71 2.66; H13 -3.89 0.62 2.64; H14 -2.82 0.41 4.06; N15 -1.85 1.21 2.32; C16 -1.93 2.55 2.91; H17 -1.10 3.17 2.54; H18 -1.88 2.51 4.01; H19 -2.89 3.05 2.65; N20 2.03 -0.67 2.23; H21 2.87 -0.25 2.66; H22 1.36 -1.16 3.26; Hf(s) 2.20 -0.91 0.09; Hf(s) -0.92 -1.96 -0.04; Hf(s) 1.18 2.23 -0.07; Hf(s) -1.94 1.18 -0.03; N(s) 0.13 0.14 -0.01"}}, "run_times": ["a search for a fragment's poses with the learned potential PET-MAD (102 atoms): 858 s on 16 vCPUs (AMD EPYC).", "a search for a step's saddles with the learned potential PET-MAD (102 atoms): 787 s on 16 vCPUs (Intel Xeon).", "rev-vdW-DF2 search for a saddle and its ends in our DFT code, with the learned potential PET-MAD choosing the steps, 2 runs (102 atoms): 515 to 2,280 s each on 16 vCPUs (AMD EPYC, Intel Xeon).", "rev-vdW-DF2 relaxation of a slab in our DFT code (80 atoms): 41 s on 16 vCPUs (AMD EPYC).", "rev-vdW-DF2 single point on a slab in our DFT code, with a search for lower electronic states, 3 runs (80 to 102 atoms): 36 to 578 s each on 16 vCPUs (AMD EPYC, Intel Xeon).", "r²SCAN+rVV10 single point on a slab in our DFT code, with a search for lower electronic states, 2 runs (80 to 102 atoms): 328 to 396 s each on 16 vCPUs (Intel Xeon).", "optB88-vdW single point on a slab in our DFT code, with a search for lower electronic states, 2 runs (80 to 102 atoms): 99 to 144 s each on 16 vCPUs (AMD EPYC, Intel Xeon).", "RPBE single point on a slab in our DFT code, with a search for lower electronic states, 2 runs (80 to 102 atoms): 74 to 116 s each on 16 vCPUs (AMD EPYC, Intel Xeon).", "searches for saddles and their ends with a learned potential, and not DFT (102 atoms): 19 s on one shared H100.", "rev-vdW-DF2 force constants of an adsorbate by finite differences in our DFT code, 4 runs (102 atoms): 588 to 1,193 s each on 16 vCPUs (AMD EPYC, Intel Xeon)."]}